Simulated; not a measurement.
{"formula": "AgInAl4Se8", "space_group": "C2", "property": "surface energy and band edges", "of": {"face": "(1 1 0)", "terminations": ["AgAl2, with Se at 0.53 Å beneath it as cut", "3 Se, with Se at 0.21 Å beneath it as cut"]}, "method": {"name": "r²SCAN+rVV10 on a slab", "program": "dft"}, "notes": ["The cut breaks 3.7 Al–Se (2.45 Å) and 1.8 Ag–Se (2.62 Å) bonds per nm², for the two new faces together.", "The slab's two sides differ, so its energy and stress are their means, and any pair of numbers is in the order of the terminations.", "The slab is bare and stoichiometric. A learned potential (PET-OMat) chose its cut.", "The remaining notes are on the crystal's structure and ground state.", "r²SCAN+rVV10 puts Cu's and Ag's filled d levels too high, so such a compound's gap is typically 0.6 to 1.1 eV too narrow, and can close."], "caution": "Some of these results are doubtful; see the notes after them.", "values": {"mean_surface_energy_J_per_m2": null, "ionisation_energy_eV": null, "electron_affinity_eV": null}, "structure": {"cell": {"a": 8.102, "b": 10.757, "c": 8.107, "beta": 90.42}, "sites": [["Ag", "2a", 0, 0, 0], ["In", "2b", 0, 0.5121, 0.5], ["Al", "2a", 0, 0.5201, 0], ["Al", "2b", 0, 0.9911, 0.5], ["Al", "4c", 0.2419, 0.7567, 0.243], ["Se", "4c", -0.0013, 0.3735, 0.7663], ["Se", "4c", 0.0105, 0.863, 0.734], ["Se", "4c", 0.227, 0.1411, 0.4978], ["Se", "4c", 0.2393, 0.6441, 0.9938]], "relaxed_in": "r²SCAN+rVV10", "starting_structure": "a calculated one from the Materials Project", "slab": {"atoms": 42, "thickness_A": 19.4, "surface_cell": {"a": 6.73, "b": 8.11, "gamma": 90.3}}}, "ground_state": {"method": "r²SCAN+rVV10", "program": "dft", "energy_above_hull_meV_per_atom": 1, "magnetic_order": "none"}, "notes_on_the_results": {"notes": ["As cut, the slab seems to have an electric field inside, from a polar cut or from charge that passes between its sides, and it wasn't relaxed. Another termination of this face needn't have one. Such a field tilts a slab's levels, and makes its energy depend on its thickness. So its figures are unreliable, and none is given as a value."], "on_the_method": {"known_error": "None applies, since it gives no value."}}, "run_times": {"this_property": ["The learned potential PET-OMat, first guess at the structure, which DFT may not use (14 atoms): 6 s on 4 vCPUs (AMD EPYC).", "The learned potential PET-OMat, screening and relaxations of candidate slabs, 4 runs (at most 128 atoms): from 39 s (1 face) to 6.2 min (17 faces) on 16 vCPUs, summing to 9.7 min.", "r²SCAN+rVV10 relaxation in a fixed cell, 4 runs (cell with vacuum): from 47 s (70 atoms, 4 k-points, 9 steps) to 81 s (42 atoms, 9 k-points, 7 steps) on 16 vCPUs, summing to 4.0 min.", "r²SCAN+rVV10 single point, 16 runs: from 18 s (42 atoms, 4 k-points, cell with vacuum) to 8.9 min (84 atoms, 35 k-points, cell with vacuum) on 16 vCPUs, summing to 36 min.", "r²SCAN+rVV10 single point, 5 runs: from 31 s (14 atoms, 3×3×3 k-mesh) to 54 s (14 atoms, 36 k-points) on 4 vCPUs (Intel Xeon), summing to 3.7 min.", "r²SCAN+rVV10 single point with band energies, 2 runs (cell with vacuum): 32 s (42 atoms, 9 k-points, bands at 20 k-points) and 4.3 min (70 atoms, 6 k-points, bands at 14 k-points) on 16 vCPUs.", "r²SCAN+rVV10 single point with band energies, 2 runs (14 atoms, bands at 1 k-point): 29 s (3×3×3 k-mesh) and 44 s (48 k-points) on 4 vCPUs (Intel Xeon).", "HSE06 single point with band energies (14 atoms, 48 k-points, bands at 1 k-point): 72 s on 16 vCPUs (Intel Xeon).", "HSE06 single point, 2 runs (4 k-points, cell with vacuum): 37 s (28 atoms) and 2.9 min (42 atoms) on 16 vCPUs (Intel Xeon).", "Together these used 16 vCPU-hours.", "These runs were for 5 cuts of its faces together."]}}